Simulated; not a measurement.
{"formula": "CuZn2F8", "space_group": "P-1", "property": "magnetocrystalline anisotropy and orbital moments", "method": {"name": "r²SCAN with spin–orbit coupling, by second variation with a local stand-in for r²SCAN's exchange–correlation kernel in the spins' response", "program": "dft", "known_error": "Our tests hardly cover such a crystal, and so don't give its error."}, "notes": ["In the calculated order, spins are opposed in all of the Cu–Cu pairs at 4.15 Å and in none at 5.19 Å. The real crystal's pattern can be another.", "Orbital moments are means over a site's atoms, within atomic spheres, in second variation, and positive where parallel to the atom's spin.", "The finest k-mesh has 576 points, with 141 empty bands and a smearing of 0.05 eV.", "The anisotropy is for 0 K, and includes the dipolar energy. We haven't tested the orbital moments against measurements.", "An element's sites are numbered as they come in the structure.", "The remaining notes are on the crystal's structure and ground state.", "Without a U, the gap in r²SCAN+rVV10 of a compound with moments on an open d shell can be several times too narrow.", "r²SCAN+rVV10 can choose the wrong magnetic order, or give one to a crystal that really has none."], "caution": "Some of these results are doubtful; see the notes after them.", "values": {"anisotropy_constant_MJ_per_m3": 0.061, "anisotropy_energy_meV_per_magnetic_atom": 0.047, "easy_axis": "[−0.66 1 −0.14]", "hard_axis": "[1 0.30 −0.39]", "direction_is_clear_of_the_known_error": false, "orbital_moments_μB": {"spins along [−0.66 1 −0.14]": {"Cu": 0.014}, "spins along [0.11 0.31 1]": {"Cu": 0.031}}}, "structure": {"cell": {"a": 4.153, "b": 5.193, "c": 6.357, "alpha": 80.45, "beta": 67.91, "gamma": 82.72}, "sites": [["Cu", "1a", 0, 0, 0], ["Zn", "2i", 0.157, 0.5391, 0.7026], ["F", "2i", 0.2105, 0.6533, 0.0269], ["F", "2i", -0.0215, 0.9072, 0.7414], ["F", "2i", 0.319, 0.4128, 0.4058], ["F", "2i", 0.3775, 0.1563, 0.8224]], "relaxed_in": "r²SCAN+rVV10", "starting_structure": "a calculated one from the Alexandria database"}, "ground_state": {"method": "r²SCAN+rVV10", "program": "dft", "energy_above_hull_meV_per_atom": 114, "magnetic_order": "antiferromagnetic"}, "notes_on_the_results": {"notes": ["These values may be far off, even in sign, since it is an insulator whose Cu has 4 of one spin's d orbitals, and 3 of the other's, over 80% full.", "Spin–orbit coupling is added to the collinear state by second variation. In r²SCAN the spin moments within atomic spheres are Cu ±0.57, F1 ±0.16, F2 ±0.07 μB. Without spin–orbit coupling, and on a rough k-mesh, the gap is about 0.4 eV.", "The easiest direction comes out as [−0.66 1 −0.14]. Spins along [0.11 0.31 1] cost 0.047 meV per magnetic atom more, and along [1 0.30 −0.39], the hardest, 0.218. The barrier between the first two is K = 0.061 MJ/m³. K is less than semilocal functionals usually miss by in an insulator, so which direction is easier isn't settled.", "In meV per magnetic atom, the energy along [0.11 0.31 1] less that along [−0.66 1 −0.14] is made of +0.045 from spin–orbit coupling in second variation and +0.002 from the dipolar fields of every atom's moment, an anion's too (without a sample's shape). Half the change in each element's spin–orbit energy is Cu +0.037, Zn +0.003, F +0.007. That splits what two elements cause together equally between them, and would add up to the first part if second order were exact.", "The remaining notes are on the crystal's structure and ground state.", "The crystal's relaxation moved far from the starting structure.", "The crystal's strongest bonds, judged by their lengths, formed layers before its relaxation, and now form a three-dimensional network."]}, "run_times": {"this_property": ["r²SCAN single point with force-theorem magnetic anisotropy, 2 runs (22 atoms, 72 k-points, spin-polarised): 52 s and 3.3 min (576-point k-mesh for the non-self-consistent bands) on 16 vCPUs (AMD EPYC).", "pymatgen, Ewald sums of magnetic dipoles: 1 s on 4 vCPUs (AMD EPYC).", "Together these used 66 vCPU-minutes."]}}